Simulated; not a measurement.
{"material": "amorphous Si₁₀Te₉₀", "nominal_atomic_percent": {"Si": 10.0, "Te": 90.0}, "how_its_cells_were_made": "A learned potential (a NEP) cooled 6 melts of about 100 atoms (starting temperature 1200 K) at 0.7 K/ps, under 0.3 GPa, and another, PET-MAD, annealed them. VASP, in r²SCAN+rVV10 without spin, then relaxed each glass's atoms and volume at 0 K. The melts were cooled under a load, which was chosen to bring six trial glasses near their measured densities. So fast a quench leaves more disorder than a real glass has, and the composition may really crystallise or unmix.", "cell": "Number 2 of 6. One cell's values scatter about the glass's.", "atoms_in_the_cell": {"Si": 10, "Te": 90}, "structure": {"method": "A learned potential's quench, last relaxed in r²SCAN+rVV10 by our DFT code.", "cubic_cell_side_angstrom": 15.397, "positions_angstrom": {"Si": [[8.4, 10.01, 14.94], [13.62, 5.79, 4.96], [14.86, 8.5, 13.09], [0.7, 13.52, 3.74], [5.33, 6.94, 10.92], [11.72, 3.74, 12.04], [3.24, 15.05, 5.97], [1.96, 8.06, 10.37], [0.97, 4.89, 2.55], [6.6, 8.8, 7.73]], "Te": [[14.96, 1.31, 1.36], [9.28, 14.62, 8.32], [11.03, 1.71, 0.1], [8.14, 4.68, 5.94], [11.07, 5.65, 1.96], [8.67, 4.02, 1.7], [14.67, 1.17, 10.1], [13.66, 7.49, 3.14], [6.41, 6.82, 13.19], [7.86, 8.7, 5.56], [10.48, 1.97, 10.72], [10.61, 8.17, 6.08], [8.5, 1.71, 6.92], [3.09, 3.55, 2.01], [0.12, 10.39, 6.86], [11.85, 2.86, 7.48], [11.65, 14.68, 6.83], [15.3, 13.4, 1.36], [6.16, 12.1, 2.44], [8.08, 14.78, 3.18], [3.31, 11.11, 6.53], [8.59, 2.23, 12.77], [13.41, 7.21, 14.69], [12.03, 13.25, 11.0], [14.72, 15.07, 5.24], [11.76, 10.77, 5.16], [14.49, 4.06, 1.12], [3.88, 13.27, 9.98], [1.79, 1.37, 13.92], [7.65, 8.36, 1.32], [9.43, 11.44, 8.24], [0.47, 10.95, 4.03], [11.15, 5.46, 8.44], [6.53, 3.42, 11.31], [2.94, 3.79, 14.64], [10.95, 10.47, 14.95], [13.3, 11.76, 2.71], [14.62, 2.53, 7.7], [1.99, 11.95, 13.56], [3.59, 14.86, 14.99], [6.02, 0.69, 14.97], [2.99, 14.56, 3.51], [13.1, 2.52, 13.81], [13.01, 0.62, 3.21], [1.43, 7.01, 12.61], [7.43, 13.93, 11.39], [10.64, 14.63, 14.16], [10.77, 12.86, 1.1], [5.25, 12.48, 12.29], [3.69, 11.01, 1.73], [13.42, 4.97, 10.68], [9.27, 12.18, 12.56], [11.52, 4.37, 4.51], [6.26, 1.28, 2.26], [7.01, 5.32, 3.41], [0.46, 10.08, 10.02], [11.15, 7.78, 13.12], [13.47, 13.46, 8.66], [1.66, 13.7, 7.31], [7.28, 12.27, 15.19], [13.84, 14.37, 12.86], [3.63, 0.53, 10.64], [0.44, 4.5, 5.01], [4.59, 8.51, 6.2], [5.83, 12.08, 5.65], [2.19, 6.26, 8.59], [5.6, 5.01, 7.03], [7.22, 6.79, 9.19], [4.22, 9.21, 10.66], [0.84, 13.68, 11.65], [13.63, 6.75, 7.33], [5.92, 1.55, 9.4], [1.31, 7.31, 1.92], [5.69, 14.71, 6.47], [9.57, 11.38, 3.64], [6.85, 10.89, 9.13], [7.88, 9.25, 12.54], [9.81, 1.05, 4.54], [4.01, 6.67, 1.04], [4.32, 3.38, 5.08], [13.45, 8.96, 11.05], [10.14, 8.32, 2.58], [2.76, 1.94, 6.86], [0.79, 7.74, 6.21], [4.49, 9.15, 15.24], [15.29, 10.5, 14.57], [0.14, 3.33, 11.68], [10.63, 8.93, 8.76], [3.69, 5.03, 10.77], [9.88, 5.15, 13.1]]}}, "density": {"method": "The volume that VASP's r²SCAN+rVV10 gave after the learned potential's quench.", "known_error": "It was about 4% under the measured density in 32 chalcogenide glasses and films.", "g_per_cm3": 5.35}, "thermal_conductivity": {"method": "Calculated by the harmonic theory of Allen and Feldman, in r²SCAN+rVV10 without spin, by our plane-wave PAW DFT code. That relaxed the cell's atoms again at its volume, to 0.003 eV/Å, and found its force constants by perturbation theory, at 300 eV and Γ. They were interpolated to 4×4×4 wavevectors. The long-ranged forces of the Born charges are left out in this cell, where the filled and empty levels at that k-point, which may be a defect's, lie within 0.5 eV, and the levels there are smeared by 0.05 eV. A mode's diffusivity sums its couplings to the others by the heat flux, and we gave that sum's delta function a Gaussian's standard deviation of 0.26 meV, which is four spacings of the lower half of the modes. The modes have Bose–Einstein statistics, and the structure is frozen at every temperature. Anharmonicity, the long free paths of sound waves, any electrons' heat and a film's interfaces are left out.", "known_error": "It usually reads low, and it failed its check on changes. For about 35 chalcogenide glasses and films at room temperature, it gave a median of about 0.75 of the measured value, and 0.6 to 1.15 for eight in ten. Most bulk selenides read about 0.7, as did Ge₂Sb₂Te₅, the best-measured film, while one laboratory's films and two Te-rich glasses mostly read high. It followed the changes among bulk Ge–Ga–Se glasses, but among like tellurides it did worse than assuming none. Other temperatures are unchecked, and many such glasses soften or crystallise below 600 K.", "at_300_k_w_per_m_k": 0.13, "along_x_y_and_z_at_300_k_w_per_m_k": [0.142, 0.129, 0.118], "by_temperature_w_per_m_k": {"100 K": 0.123, "150 K": 0.127, "200 K": 0.129, "250 K": 0.129, "300 K": 0.13, "400 K": 0.13, "500 K": 0.13, "600 K": 0.131}}, "run_times": ["r²SCAN+rVV10 relaxation, perturbation theory and Allen–Feldman sums in our DFT code (100 atoms): 2,999 s on 16 vCPUs (AMD EPYC)."]}